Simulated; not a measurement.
{"series": "Capture at the (-2/-3) level of Ga_Hf in Hf₀.₅Zr₀.₅O₂ in hafnia's polar orthorhombic form, with Hf and Zr in alternate (001) planes, alone and with a neighbouring defect", "what_changes": "the neighbour", "about": "These values are gathered from the members' own records, and the series may have further members that aren't given here. A pair of members is compared in the methods that have both. The methods disagree on it if two put it in opposite orders, each by more than any stated margin, and it's otherwise too close to tell if one is within that margin. Signs are counted likewise. A percentage is null where the mean size is within the margin. Agreement between methods doesn't show that they're right.", "quantities": [{"quantity": "the level above the valence band, in eV", "methods_and_checks": ["DFT, in supercells of 120 to 224 sites, with the screened hybrid HSE06, r²SCAN with 1/ε∞ of exact exchange (DD-r²SCAN), the middle-range hybrid HISS and plain r²SCAN. Each has its own band edges and its own curves, along the line between the two charges' minima. A small v is a vacancy. HSE06's levels passed their lab check, missing 55 measured ones, mostly in Si, Ge and GaN, by 0.13 eV on average (10% of the gap), while HISS's and r²SCAN's failed it. HSE06's differences within a host missed by 0.14 eV, nearly their own mean size, its only three in oxides were about 0.4 eV too shallow, and no gate oxide or silicon nitride was checked."], "members": [{"member": "Ga_Hf", "note": "-2 is never the stable charge. Its own record has further notes."}, {"member": "Ga_Hf–v_O", "note": "It lies on site 2 of O's 4 kinds (2 Hf and 1 Zr at a mean 2.11 Å in the crystal). Its own record has further notes. In Ga_Hf–v_O(-3), Ga has left its site.", "DD-r²SCAN": 5.64, "HISS": 5.93, "r²SCAN": 4.38}, {"member": "C_O–Ga_Hf", "note": "It lies on site 4 of O's 4 kinds (2 Hf and 2 Zr at a mean 2.19 Å in the crystal). -2 is never the stable charge.", "HSE06": 3.38, "DD-r²SCAN": 3.86, "HISS": 4.13, "r²SCAN": 2.66}, {"member": "Ga_Hf–Mg_Hf", "note": "-2 is never the stable charge. Its own record has further notes.", "HSE06": 1.41, "DD-r²SCAN": 1.86}, {"member": "Ga_Hf–Si_Hf", "note": "-2 is never the stable charge. Its own record has further notes.", "HSE06": 4.97, "DD-r²SCAN": 5.48, "HISS": 5.74, "r²SCAN": 4.28}, {"member": "Ga_Hf–Sc_Hf", "note": "-3 is never the stable charge. Its own record has further notes. It's outside the gap in r²SCAN.", "HSE06": 5.56, "DD-r²SCAN": 5.99, "HISS": 6.28, "r²SCAN": 4.73}, {"member": "Ga_Hf–Ti_Hf", "note": "Its own record has further notes.", "HSE06": 5.2, "DD-r²SCAN": 5.49, "HISS": 5.75, "r²SCAN": 4.32}, {"member": "Ga_Hf–Ga_Hf", "note": "-3 is never the stable charge. Its own record has further notes. It's outside the gap in r²SCAN.", "HSE06": 5.54, "DD-r²SCAN": 5.98, "HISS": 6.26, "r²SCAN": 4.7}, {"member": "Ga_Hf–Sr_Hf", "note": "-2 is never the stable charge.", "HSE06": 1.51, "DD-r²SCAN": 1.89, "HISS": 1.99}, {"member": "Ga_Hf–Ta_Hf", "note": "It's outside the gap in r²SCAN.", "HSE06": 5.29, "DD-r²SCAN": 5.63, "HISS": 5.86, "r²SCAN": 4.5}, {"member": "Ga_Hf–W_Hf", "note": "-3 is never the stable charge. Its own record has further notes.", "HSE06": 5.21, "DD-r²SCAN": 5.66, "HISS": 6.06, "r²SCAN": 4.31}]}, {"quantity": "the mean of the two charges' relaxation energies, in eV", "methods_and_checks": ["DFT, in supercells of 120 to 224 sites, with the screened hybrid HSE06, r²SCAN with 1/ε∞ of exact exchange (DD-r²SCAN), the middle-range hybrid HISS and plain r²SCAN. Each has its own band edges and its own curves, along the line between the two charges' minima. A small v is a vacancy. These missed their lab check: 20 in HSE06, mostly in GaN, were too large by 0.17 eV on average (53% of their mean), as an offset and not a factor, though changes within a host were good to 28%."], "members": [{"member": "Ga_Hf", "note": "-2 is never the stable charge. Its own record has further notes."}, {"member": "Ga_Hf–v_O", "note": "It lies on site 2 of O's 4 kinds (2 Hf and 1 Zr at a mean 2.11 Å in the crystal). Its own record has further notes. In Ga_Hf–v_O(-3), Ga has left its site.", "DD-r²SCAN": 0.85, "HISS": 0.9, "r²SCAN": 0.72}, {"member": "C_O–Ga_Hf", "note": "It lies on site 4 of O's 4 kinds (2 Hf and 2 Zr at a mean 2.19 Å in the crystal). -2 is never the stable charge.", "HSE06": 1.02, "DD-r²SCAN": 1.05, "HISS": 1.1, "r²SCAN": 0.96}, {"member": "Ga_Hf–Mg_Hf", "note": "-2 is never the stable charge. Its own record has further notes.", "DD-r²SCAN": 1.51}, {"member": "Ga_Hf–Si_Hf", "note": "-2 is never the stable charge. Its own record has further notes.", "HSE06": 1.59, "DD-r²SCAN": 1.7, "HISS": 1.82, "r²SCAN": 1.4}, {"member": "Ga_Hf–Sc_Hf", "note": "-3 is never the stable charge. Its own record has further notes. HSE06's, DD-r²SCAN's, HISS's and r²SCAN's rest on an extended curve.", "HSE06": 1.26, "DD-r²SCAN": 1.41, "r²SCAN": 1.07}, {"member": "Ga_Hf–Ti_Hf", "note": "Its own record has further notes. r²SCAN's rests on an extended curve.", "HSE06": 0.93, "DD-r²SCAN": 0.99, "HISS": 1.1, "r²SCAN": 0.7}, {"member": "Ga_Hf–Ga_Hf", "note": "-3 is never the stable charge. Its own record has further notes. HSE06's, DD-r²SCAN's, HISS's and r²SCAN's rest on an extended curve.", "HISS": 1.67}, {"member": "Ga_Hf–Sr_Hf", "note": "-2 is never the stable charge. r²SCAN's rests on an extended curve.", "DD-r²SCAN": 1.58, "HISS": 1.73, "r²SCAN": 1.23}, {"member": "Ga_Hf–Ta_Hf", "note": "r²SCAN's rests on an extended curve.", "HSE06": 0.78, "DD-r²SCAN": 0.86, "HISS": 0.94, "r²SCAN": 0.62}, {"member": "Ga_Hf–W_Hf", "note": "-3 is never the stable charge. Its own record has further notes. HSE06's, DD-r²SCAN's, HISS's and r²SCAN's rest on an extended curve.", "HSE06": 1.02, "DD-r²SCAN": 1.07, "HISS": 1.11, "r²SCAN": 0.89}]}, {"quantity": "the classical barrier to capturing an electron, in eV, where the level is in the gap and the curves give one under 2.5", "methods_and_checks": ["DFT, in supercells of 120 to 224 sites, with the screened hybrid HSE06, r²SCAN with 1/ε∞ of exact exchange (DD-r²SCAN), the middle-range hybrid HISS and plain r²SCAN. Each has its own band edges and its own curves, along the line between the two charges' minima. A small v is a vacancy. These missed their lab check: half of 16 in HSE06 were 0.12 to 2.3 eV where the measured activation energy is under 0.09, so a high one doesn't show that the real capture is slow."], "members": [{"member": "Ga_Hf", "note": "-2 is never the stable charge. Its own record has further notes."}, {"member": "Ga_Hf–v_O", "note": "It lies on site 2 of O's 4 kinds (2 Hf and 1 Zr at a mean 2.11 Å in the crystal). Its own record has further notes. In Ga_Hf–v_O(-3), Ga has left its site.", "HSE06": 0.04, "DD-r²SCAN": 0.01, "HISS": 0.03}, {"member": "C_O–Ga_Hf", "note": "It lies on site 4 of O's 4 kinds (2 Hf and 2 Zr at a mean 2.19 Å in the crystal). -2 is never the stable charge."}, {"member": "Ga_Hf–Mg_Hf", "note": "-2 is never the stable charge. Its own record has further notes."}, {"member": "Ga_Hf–Si_Hf", "note": "-2 is never the stable charge. Its own record has further notes.", "DD-r²SCAN": 0.08}, {"member": "Ga_Hf–Sc_Hf", "note": "-3 is never the stable charge. Its own record has further notes. HSE06's, DD-r²SCAN's and HISS's rest on an extended curve."}, {"member": "Ga_Hf–Ti_Hf", "note": "Its own record has further notes.", "HSE06": 0.07, "DD-r²SCAN": 0.0, "HISS": 0.03}, {"member": "Ga_Hf–Ga_Hf", "note": "-3 is never the stable charge. Its own record has further notes. HSE06's, DD-r²SCAN's and HISS's rest on an extended curve."}, {"member": "Ga_Hf–Sr_Hf", "note": "-2 is never the stable charge."}, {"member": "Ga_Hf–Ta_Hf", "HSE06": 0.06, "DD-r²SCAN": 0.0, "HISS": 0.02}, {"member": "Ga_Hf–W_Hf", "note": "-3 is never the stable charge. Its own record has further notes. DD-r²SCAN's rests on an extended curve.", "HSE06": 0.09, "DD-r²SCAN": 0.03}]}, {"quantity": "the classical barrier to capturing a hole, in eV, where the level is in the gap and the curves give one under 2.5", "methods_and_checks": ["DFT, in supercells of 120 to 224 sites, with the screened hybrid HSE06, r²SCAN with 1/ε∞ of exact exchange (DD-r²SCAN), the middle-range hybrid HISS and plain r²SCAN. Each has its own band edges and its own curves, along the line between the two charges' minima. A small v is a vacancy. These missed their lab check: half of 16 in HSE06 were 0.12 to 2.3 eV where the measured activation energy is under 0.09, so a high one doesn't show that the real capture is slow."], "members": [{"member": "Ga_Hf", "note": "-2 is never the stable charge. Its own record has further notes. HSE06's is over 2.5."}, {"member": "Ga_Hf–v_O", "note": "It lies on site 2 of O's 4 kinds (2 Hf and 1 Zr at a mean 2.11 Å in the crystal). Its own record has further notes. In Ga_Hf–v_O(-3), Ga has left its site. HSE06's is over 2.5."}, {"member": "C_O–Ga_Hf", "note": "It lies on site 4 of O's 4 kinds (2 Hf and 2 Zr at a mean 2.19 Å in the crystal). -2 is never the stable charge. HSE06's, DD-r²SCAN's, HISS's and r²SCAN's rest on an extended curve."}, {"member": "Ga_Hf–Mg_Hf", "note": "-2 is never the stable charge. Its own record has further notes. HSE06's and DD-r²SCAN's rest on an extended curve.", "HSE06": 0.0, "DD-r²SCAN": 0.03}, {"member": "Ga_Hf–Si_Hf", "note": "-2 is never the stable charge. Its own record has further notes."}, {"member": "Ga_Hf–Sc_Hf", "note": "-3 is never the stable charge. Its own record has further notes. HSE06's is over 2.5."}, {"member": "Ga_Hf–Ti_Hf", "note": "Its own record has further notes. HSE06's is over 2.5."}, {"member": "Ga_Hf–Ga_Hf", "note": "-3 is never the stable charge. Its own record has further notes. HSE06's is over 2.5."}, {"member": "Ga_Hf–Sr_Hf", "note": "-2 is never the stable charge. HSE06's, DD-r²SCAN's, HISS's and r²SCAN's rest on an extended curve.", "HSE06": 0.02, "DD-r²SCAN": 0.08, "HISS": 0.05, "r²SCAN": 0.0}, {"member": "Ga_Hf–Ta_Hf", "note": "HSE06's is over 2.5."}, {"member": "Ga_Hf–W_Hf", "note": "-3 is never the stable charge. Its own record has further notes. HSE06's is over 2.5."}]}]}